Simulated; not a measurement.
{"formula": "Sr2Ca3Pd2", "space_group": "C2/m", "property": "orbital make-up of the electronic states", "method": {"name": "r²SCAN, with Löwdin's projections of the states", "program": "our DFT code", "known_error": "In our tests on 61 crystals, our DFT code and VASP agreed within 0.05 eV on a centre and 1 point on a share nine times in ten, but another choice of orbitals often changes a share by 10 to 60% of itself, and typically moves a centre by 0.1 eV, or by 0.3 for an early metal's d and 0.7 for a metal's p."}, "notes": ["Our DFT code projects the states on free atoms' orbitals, made orthogonal by Löwdin's method, and our own script averages over energy, so counts and shares are approximate.", "A shell's centre is the mean energy of the middle 80% of its filled states, over all its element's atoms, and its marks are the means around their 10% and 90% points. Its count includes its share of the bonds, so a formally empty shell has one too.", "Energies are from the Fermi level, and states are counted down to −12 eV. A shell may have gaps between its marks, so its centre is a mean and needn't be a level. Weight in a distant band can pull a mark far out, and the centre too.", "Densities of states are of both spins, and are converged to about 5%, except beside narrow peaks and in dips. Those at the Fermi level are averaged over about 0.1 eV, so beside a steep edge they take in its tail.", "The rest of the states lies in shells that aren't named, such as most elements' outer s, or in no orbital, as between the atoms. Most metals' empty p shells aren't projected on, so their neighbours' counts and shares take in part of that weight.", "The empty d shells of Sr and Ca are projected on for the shares, and not for the counts.", "The d shells of Sr and Ca are wide enough to take in part of the neighbours' states, so their weight at the Fermi level can be too high."], "structure": {"cell": {"a": 12.914, "b": 4.202, "c": 9.302, "beta": 114.77}, "sites": [["Sr", "4i", 0.3358, 0, 0.1999], ["Ca", "2a", 0, 0, 0], ["Ca", "4i", 0.1283, 0, 0.4273], ["Pd", "4i", 0.3352, 0, 0.7718]], "relaxed_in": "r²SCAN", "starting_structure": "a calculated one from the Alexandria database"}, "values": {"filled_shells": {"Pd 4d": {"electrons_per_atom": 9.7, "centre_eV": -2.88, "lower_mark_eV": -3.1, "upper_mark_eV": -2.7}}, "states_at_the_fermi_level_per_eV_per_atom": 0.43, "mean_states_per_eV_per_atom_in_ranges_from_the_fermi_level": {"−1.5 to 0 eV": 0.48, "−0.3 to 0 eV": 0.45, "0 to 0.3 eV": 0.57, "0 to 1.5 eV": 1.05}, "shares_at_the_fermi_level_percent": {"Sr 4d": 31, "Ca 3d": 30, "Pd 4d": 4, "the rest": 35}, "states_at_the_fermi_level_per_eV_per_atom_of_its_element": {"Sr 4d": 0.46, "Ca 3d": 0.3, "Pd 4d": 0.058}}, "ground_state": {"method": "r²SCAN", "program": "our DFT code", "energy_above_hull_meV_per_atom": 23, "magnetic_order": "none"}, "notes_on_the_results": {"notes": ["Within 1.5 eV of the Fermi level the density of states, per eV and atom and averaged over about 0.1 eV, is highest (1.54) at +0.85 eV. Within 1.5 eV of the Fermi level it is lowest (0.28) at the lower end of that range."]}, "run_times": {"this_property": ["Our DFT code, r²SCAN single point with density of states, 2 runs (7 atoms, 9×9×9 k-mesh, 17×17×17 k-mesh for the density of states): 89 to 91 s each on 16 vCPUs (AMD EPYC).", "Of these, the runs added for the analysis of the shells (methods run: r²SCAN) used 24 vCPU-minutes.", "Of these, the runs added for the analysis of the Fermi level (methods run: r²SCAN) used 24 vCPU-minutes.", "A calculation may also rest on runs that weren't added for it."]}}